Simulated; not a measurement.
{"formula": "Sr3Mn2PuO9", "space_group": "C2/m", "property": "relaxed structure and formation energy", "method": {"name": "r²SCAN+U (U = 1.7 eV on Mn)", "program": "dft", "known_error": "On oxides and halides with a U in our tests, it missed measured formation enthalpies by 0.03 eV per atom and volumes by 1% on average."}, "notes": ["A learned potential took the relaxation's first steps, and DFT finished it. No distortion of lower symmetry was looked for, except any that an order of spins or orbitals brings, so the crystal may be unstable against one.", "The values with spin–orbit coupling rest on a further run, with no atom moved and the spins started along c. All the others leave it out. With Pa to Cm we haven't tested the coupling's effect on the formation energy against measurement, and it can differ much between functionals and between programs.", "The hull is built from a list of measured and predicted phases of these elements, in the same method. Most of those were relaxed by a learned potential and then loosely by DFT, which in a few left the potential's cell as it was.", "The energies of the metals with a U, and of O₂, F₂ and Cl₂, each have a shift that is fitted to measured formation enthalpies.", "The density takes Pu's mass number as 244.", "A label such as Sr1 counts that element's sites, in the structure's order.", "Our list of phases has no other structure of this formula, so none was compared.", "A partly filled 5f shell has several states in r²SCAN, and a calculation can end in one that is up to 0.1 eV per atom above the lowest, with another gap and another ranking of the magnetic orders. An order of the 5f electrons can distort a crystal far more here than it really does: in our tests it strained a cubic one by 3.5%.", "The moments on plutonium are the spins alone, without the orbital moment, which opposes the spin and is usually as large or larger. The real moments on plutonium, and their order, may be quite different, or they may vanish.", "Plutonium has no stable isotope, so this crystal is radioactive.", "Its gap is called direct or indirect in the zone of the magnetic cell, which is twice as large as the crystal's primitive cell and folds its bands. r²SCAN puts the filled 5f levels of plutonium too high and the empty ones too low, so the real gap may be much wider than r²SCAN's, as it was by 1.5 to 2 eV in our tests of three dioxides.", "r²SCAN+U can choose the wrong magnetic order, or give one to a crystal that really has none."], "caution": "Some of these results are doubtful; see the notes after them.", "values": {"formation_energy_eV_per_atom": -2.816, "energy_above_hull_meV_per_atom": 52, "band_gap_eV": 0.76, "gap_is_direct": false, "least_direct_gap_eV": 0.8, "density_g_per_cm3": 6.6, "volume_Å3_per_atom": 12.75, "magnetic_order": "antiferromagnetic", "kind_of_order_is_decided_in_this_method": false, "net_moment_μB_per_formula_unit": 0.0, "formation_energy_with_spin_orbit_eV_per_atom": -2.84, "band_gap_with_spin_orbit_eV": 0.72, "dimensions_of_bonding": 3, "is_polar": false, "nearest_neighbours_Å": {"Mn–O": 1.89, "Pu–O": 2.04, "Sr–O": 2.64}, "neighbours": {"Sr1": "12 O at 2.69 to 2.86 Å [SrO₁₂ cuboctahedron]", "Sr2": "12 O at 2.64 to 3.17 Å [SrO₁₂ cuboctahedron]", "Mn": "6 O at 1.89 to 2.05 Å [MnO₆ octahedron]", "Pu": "6 O (2 at 2.04 and 4 at 2.13 Å) [PuO₆ octahedron, angles 87 to 93°]", "O1 and O2": "2 Mn at 1.94 to 1.99 Å (180° apart) and 4 Sr at 2.64 to 2.82 Å", "O3": "1 Pu at 2.04 Å, 1 Mn at 2.05 Å and 4 Sr (1 at 2.69, 2 at 2.79 and 1 at 3.17 Å)", "O4": "1 Mn at 1.89 Å, 1 Pu at 2.13 Å and 4 Sr at 2.76 to 3.05 Å"}, "shortest_distances_of_other_pairs_Å": {"Sr–Mn": 3.2, "Sr–Pu": 3.5, "Sr–Sr": 3.84, "Mn–Mn": 3.87}, "lowest_mixture_of_other_formulas": [{"formula": "Sr7Mn4O15", "space_group": "P2_1/c", "share_of_atoms": 0.578, "formation_energy_eV_per_atom": -2.709, "structure_is_from": "the Materials Project"}, {"formula": "SrMnO3", "space_group": "C222_1", "share_of_atoms": 0.222, "formation_energy_eV_per_atom": -2.551, "structure_is_from": "the Materials Project"}, {"formula": "PuO2", "space_group": "Fm-3m", "share_of_atoms": 0.2, "formation_energy_eV_per_atom": -3.679, "structure_is_from": "the Materials Project"}], "energy_above_that_mixture_meV_per_atom": 52}, "structure": {"cell": {"a": 9.8, "b": 5.57, "c": 7.009, "beta": 90.84}, "sites": [["Sr", "2a", 0, 0, 0], ["Sr", "4i", 0.3337, 0, 0.6999], ["Mn", "4i", 0.3319, 0, 0.1557], ["Pu", "2c", 0, 0, 0.5], ["O", "2b", 0, 0.5, 0], ["O", "4e", 0.25, 0.25, 0], ["O", "4i", 0.159, 0, 0.3161], ["O", "8j", 0.0952, 0.2633, 0.6787]], "relaxed_in": "r²SCAN+U (U = 1.7 eV on Mn)", "before_relaxation": {"source": "a calculated one from the Alexandria database", "space_group": "P-3m1", "cell": {"a": 5.72, "c": 7.14}, "sites": [["Sr", "1a", 0, 0, 0], ["Sr", "2d", "1/3", "2/3", 0.2947], ["Mn", "2d", "1/3", "2/3", 0.844], ["Pu", "1b", 0, 0, 0.5], ["O", "3e", 0.5, 0, 0], ["O", "6i", 0.1672, 0.8328, 0.6706]]}}, "notes_on_the_results": {"notes": ["A run with spin–orbit coupling can settle in several states, so it was started both afresh and from the saved density of a run without the coupling. The start from the density gives the values with the coupling, since it ended 13 meV per Pu atom below the fresh start, which had a gap of 0.60 eV. These starts can't rule out a still lower state. Each run that read the density was on the DFT code, and its time includes a repeat of the run that saved it.", "The crystal's relaxation began in space group P-3m1 with 15 atoms in the primitive cell, and didn't keep that symmetry.", "Through its 12 O, Sr1 shares faces with 6 Sr, 6 Mn and 2 Pu, and corners with 12 Sr. Through its 12 O, Sr2 shares faces with 6 Sr, 5 Mn and 3 Pu, and corners with 12 Sr. Through its 6 O, Mn shares faces with 8 Sr, and corners with 3 Mn (Mn–O–Mn 180°) and 3 Pu. Through its 6 O, Pu shares faces with 8 Sr, and corners with 6 Mn.", "The formation energy is relative to fcc Sr (ferromagnetic in r²SCAN, unlike the real metal; the moments lower that metal by about 8 meV per Sr atom), Mn's fitted energy, distorted δ-Pu (not its usual form, antiferromagnetic in r²SCAN, unlike the real metal) and O₂'s fitted energy.", "The magnetic order is undecided, since a last start reached a state below the one that is given, and no other orders were tried there.", "Against the structure on which the magnetic orders were first compared, the lowest one's relaxation shifts atoms by up to 0.11 Å.", "Relaxed from bonds that are long and short in turn from ion to ion, which the starting structure's symmetry forbids, the crystal reaches a state with parallel spins that lies 29 meV per Mn or Pu atom below the state that is given, with a gap of about 0.2 eV. That shifts atoms by up to 0.37 Å, and the gain includes any tilts or other moves that come with it. So it would distort, and the values are the undistorted crystal's.", "Occupations of the d shells' natural orbitals, out of 1 for each spin, with U = 1.7 eV on Mn: Mn, majority 0.99 × 3, 0.74, 0.46 and minority 0.28, 0.22, 0.12, 0.11 × 2."]}, "run_times": {"relaxation_and_ground_state": ["The learned potential PET-OMat, first guess at the structure, which DFT may not use (15 atoms): 10 s on 4 vCPUs (AMD EPYC).", "r²SCAN+U single point, 9 runs (15 atoms, spin-polarised): from 31 s to 1.8 min (both of those: 4×4×4 k-mesh) on 4 vCPUs (Intel Xeon), summing to 11 min.", "r²SCAN+U single point, 28 runs (spin-polarised): from 18 s to 10 min (both of those: 30 atoms, 72 k-points, light settings) on 16 vCPUs, summing to 59 min.", "r²SCAN+U single point, 3 runs (spin-polarised): from 7.6 min (30 atoms, 112 k-points) to 15 min (60 atoms, 96 k-points, light settings) on 32 vCPUs (Intel Xeon), summing to 31 min.", "r²SCAN+U search for the lowest filling of the orbitals, 2 runs (spin-polarised, light settings): 3.0 min (15 atoms, 18 k-points) and 3.2 min (30 atoms, 8 k-points) on 4 vCPUs (Intel Xeon).", "r²SCAN+U relaxation, 5 runs (spin-polarised): from 65 s (15 atoms, 243 k-points, 5 steps) to 21 min (30 atoms, 48 k-points, 30 steps) on 16 vCPUs, summing to 40 min.", "r²SCAN+U relaxation (30 atoms, 48 k-points, spin-polarised, 12 steps): 28 min on 32 vCPUs (Intel Xeon).", "r²SCAN+U relaxation, with its SCF unconverged (30 atoms, 48 k-points, spin-polarised, 4 steps): 13 min on 16 vCPUs (Intel Xeon).", "r²SCAN+U single point with band energies, 5 runs (30 atoms, spin-polarised): from 34 s (36 k-points, bands at 13 k-points) to 3.3 min (96 k-points, bands at 49 k-points) on 16 vCPUs, summing to 12 min.", "r²SCAN+U+SOC single point with band energies, 3 runs (30 atoms, 36 k-points): from 11 min (bands at 13 k-points) to 77 min (with a search for the band edges over many further k-points) on 16 vCPUs (Intel Xeon), summing to 1.7 h.", "Together these used 92 vCPU-hours."]}}